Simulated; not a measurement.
{"formula": "TlBr2", "space_group": "Pnna", "property": "electronic permittivity and Born charges", "method": {"name": "HSE06 perturbation theory, with the ions held, on the structure from r²SCAN+rVV10", "program": "dft", "known_error": "In our tests of HSE06 on 19 crystals without moments, the electronic permittivity was typically 2% from the measured one, and at worst 35% too low."}, "notes": ["The indices and the reflectance, at normal incidence, hold well below the gap and above the vibrations, and the polarisability is by Clausius and Mossotti's relation. A single permittivity is a mean over directions, and the single index and the reflectance follow from the mean electronic permittivity. The principal indices are listed lowest first, and the birefringence is their spread.", "Tensors have x along a and y in the plane of a and b, and a Born tensor is that of the atom at its site's listed position, with a row for each direction of the field. An element's sites are numbered in the structure's order.", "The structure's stability wasn't tested in HSE06.", "The values leave out spin–orbit coupling.", "The remaining notes are on the crystal's structure and ground state.", "The gap of a halide in r²SCAN+rVV10 is typically 25 to 35% too narrow, by our tests."], "values": {"electronic_permittivity": 4.13, "refractive_index": 2.03, "principal_refractive_indices": [2.005, 2.016, 2.073], "birefringence": 0.068, "reflectance_below_the_gap": 0.116, "electronic_polarisability_Å3_per_formula_unit": 12.9, "electronic_permittivity_tensor": [[4.3, 0, 0], [0, 4.07, 0], [0, 0, 4.02]], "born_charges_e": [{"site": "Tl1", "mean": 3.0, "tensor": [[3.4, 0.24, 0], [0.12, 2.86, 0], [0, 0, 2.73]]}, {"site": "Tl2", "mean": 1.95, "tensor": [[2.27, 0, 0], [0, 1.83, 0.28], [0, 0.31, 1.75]]}, {"site": "Br1", "mean": -1.29, "tensor": [[-1.81, 0.19, 0.52], [0.39, -1.18, -0.32], [0.6, -0.2, -0.89]]}, {"site": "Br2", "mean": -1.18, "tensor": [[-1.02, 0.24, -0.26], [0.28, -1.16, -0.42], [-0.18, -0.42, -1.35]]}]}, "structure": {"cell": {"a": 7.986, "b": 10.144, "c": 10.429}, "sites": [["Tl", "4c", 0.25, 0, 0.1779], ["Tl", "4d", 0.676, 0.25, 0.25], ["Br", "8e", -0.0055, 0.0503, 0.3248], ["Br", "8e", 0.1432, 0.6956, 0.4599]], "relaxed_in": "r²SCAN+rVV10", "starting_structure": "a measured one from the Crystallography Open Database"}, "ground_state": {"method": "r²SCAN+rVV10", "program": "dft", "energy_above_hull_meV_per_atom": 1, "magnetic_order": "none"}, "run_times": {"this_property": ["HSE06 single point (24 atoms, 8 k-points): 34 s on 16 vCPUs (AMD EPYC).", "HSE06 DFPT permittivity and Born charges with their ground state (24 atoms, 8 k-points, further k-points of its own for the field's response): 2.0 min on 32 vCPUs (AMD EPYC).", "Together these used 75 vCPU-minutes."]}}